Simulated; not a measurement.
{"formula": "AuHf4S8", "space_group": "F-43m", "property": "Mössbauer parameters", "of": {"nucleus": "197Au"}, "method": {"name": "r²SCAN", "program": "dft", "known_error": "In our tests on ten salts, and no alloy, its splittings missed the measured ones by 0.4 mm/s on average, and by as much where they were small."}, "notes": ["The parameters are for atoms at rest. They are calculated with harder PAW data than usual. Velocities are for the γ ray of 77.3 keV.", "The line was fitted to shifts from −1.47 to +2.45 mm/s, so one outside that range may be further off.", "The values leave out spin–orbit coupling."], "structure": {"cell": {"a": 10.5}, "sites": [["Au", "4a", 0, 0, 0], ["Hf", "16e", 0.3781, 0.3781, 0.3781], ["S", "16e", 0.1338, 0.1338, 0.1338], ["S", "16e", 0.6202, 0.6202, 0.6202]], "relaxed_in": "r²SCAN", "starting_structure": "a guess, made by putting other elements into a structure that a learned potential had relaxed, and scaling its cell"}, "values": {"sites": {"Au": {"isomer_shift_mm_per_s": null, "quadrupole_splitting_mm_per_s": 0}}}, "ground_state": {"method": "r²SCAN", "program": "dft", "energy_above_hull_meV_per_atom": 98, "magnetic_order": "none"}, "notes_on_the_results": {"notes": ["At Au the isomer shift comes out as −2.04 mm/s.", "By Löwdin's projections, Au's d orbitals hold 9.73 electrons. These counts move charge from anions to cations, so they compare only between sites with like neighbours, and to about 0.03 electron.", "The isomer shift is against a source in Pt, from the density at the nucleus by a straight line that is fitted to the measured shifts of 12 sites. It misses those by nearly a fifth of their range, so the shift isn't given as a value.", "The remaining notes are on the crystal's structure and ground state.", "The ground state's Fermi level lies about 0.7 eV above a gap of about 0.7 eV, with 1 electron between them for every 13 atoms."]}, "run_times": {"this_property": ["r²SCAN single point with electric field gradients, 2 runs (13 atoms, 800 eV cutoff): 96 s (7×7×7 k-mesh) and 2.6 min (9×9×9 k-mesh) on 4 vCPUs (Intel Xeon).", "r²SCAN single point (13 atoms, 7×7×7 k-mesh): 38 s on 4 vCPUs (Intel Xeon).", "Together these used 19 vCPU-minutes."]}}